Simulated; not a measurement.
{"step": "CH3NH* → CH2NH* + H*", "face": "Mo(111)", "about": "Part of a network of reactions for the thermal atomic layer deposition of Mo on itself. The slab was cut from the crystal at rev-vdW-DF2's lattice (a = 3.149 Å), and is 9.7 Å thick, with its lowest 50% of atoms held. In rev-vdW-DF2 its surface energy is 8% above that of the lowest face that was tried, (110). In rev-vdW-DF2's tests of this slab with Cl, CO and an adatom, a finer k-mesh than the energies' moved an energy of adsorption by up to 0.03 eV (1.5%), a wider cell (where the site was the same) by 0.010 eV (0.6%), and more held layers by 0.06 eV (3.7%), where the percentages are of those energies' mean size.", "method": "Plane-wave PAW DFT in our DFT code. rev-vdW-DF2 made the structures and vibrations, from starts that learned potentials proposed, and r²SCAN+rVV10, optB88-vdW and RPBE are single points on those structures. optB88-vdW is close kin to rev-vdW-DF2, so their agreement shows little, and RPBE has no dispersion, so it binds large fragments too weakly. A star marks what is adsorbed. Each fragment is alone in its cell on a clean face, where a film that grows is crowded and rough. Energies are electronic, with no zero-point energy unless they say so. The slab is Mo84, with its lowest 42 atoms held, in a cell of 1.20 nm² by 27.5 Å, with a dipole correction. Its k-mesh is 2×2 shifted for structures and 3×3 shifted for energies, which are extrapolated from a Gaussian smearing of 0.2 eV. Each energy had a search for lower electronic states. rev-vdW-DF2's also tested for a magnet, and the other methods have spin only where it found one. Wavenumbers are with the slab held still, so by the reduced mass the stretch of a bond to one of its atoms is too low, by up to about half where that atom is much the lighter. Reactants and products are each at their lowest found, and apart, from runs that aren't among those timed here. Atoms count as bonded within 1.22 times the sum of their covalent radii plus 0.1 Å, and hollows of different stacking aren't told apart.", "search": "The learned potential PET-MAD began 18 scans and 40 guesses with the bonds half made, and refined the lowest, which it also tried at 24 other places. Another learned potential climbed from 32 copies of the lowest tops. DFT tried 4 of the lowest paths, and a lower one may exist. Moves between sites and conformers are taken to be faster than the step. One calculator jumped between all these structures, which is the likely cause of any warning on its trajectory's energy.", "known_errors": ["Against 15 barriers of small molecules on Ru, Rh, Ir and NiAl, derived from measurements (three are those of functionals that match molecular beams, one of them RPBE), the mean absolute error was 0.41 eV (46% of the mean size) in rev-vdW-DF2, 0.50 (55%) in r²SCAN+rVV10, 0.35 (39%) in optB88-vdW and 0.16 (18%) in RPBE. On average rev-vdW-DF2 put the 7 from the gas 0.56 eV (77%) too low, the 5 splittings on the surface 0.29 eV (31%) too low and the 3 recombinations 0.28 eV (22%) too high. In rev-vdW-DF2, 29 differences between them of over 0.2 eV (0.87 on average) were 58% off, and 86% had the right sign. So rev-vdW-DF2 missed our pass mark (0.2 eV and 25%, with differences under 50% off and 85% right in sign). RPBE met it. Trends between faces are barely tested. No measured case had a halogen, a precursor or a large ligand, or was on Mo or a silicide.", "A random 162 steps were searched again on PET-MAD alone, about three times as hard and from another seed. In rev-vdW-DF2 its top was over 0.1 eV lower (about 14% of a typical barrier) in 24, and that much higher in 11. Only 10 of the lower ones were converged saddles that lead to the products, and those were at most 0.5 eV lower.", "As a test of the program alone, VASP made r²SCAN+rVV10 single points on the same structures for 1099 steps of smaller fragments without spin. Its barriers differed from our DFT code's by a mean 0.004 eV (0.6% of their mean size), and by at most 0.03."], "outcome": "The top is a saddle that was converged on DFT's forces, with a negative curvature along its mode. DFT relaxations from its two sides gave the structures before and after it. Those could stop at 0.05 eV/Å, so either may be a shelf and no true minimum.", "top_above_the_reactants_eV": {"rev-vdW-DF2": 0.67, "r²SCAN+rVV10": 0.69, "optB88-vdW": 0.74, "RPBE": 0.77, "range": "0.10 eV, 14% of their mean size (0.07 eV without RPBE)"}, "reaction_energy_eV": {"rev-vdW-DF2": -0.21, "r²SCAN+rVV10": -0.26, "optB88-vdW": -0.15, "RPBE": -0.06, "range": "0.20 eV, 118% of their mean size (0.11 eV without RPBE)", "signs": "agree"}, "rates": {"about": "By transition-state theory, at kT/h over the highest in free energy of the top and the two sides, with no tunnelling, diffusion or count of equivalent paths. Where two fragments meet, a constant is per site, and is to be multiplied by both coverages. The adsorbate's atoms vibrate harmonically on a rigid slab, with imaginary modes and those under 50 cm⁻¹ raised to that, which understates the entropy of what is loosely bound.", "°C": [200, 300, 400], "forward": {"rev-vdW-DF2_zero_point_change_to_the_top_eV": -0.14, "rev-vdW-DF2_prefactor_over_the_top_at_300_°C_per_s": "2.0e+12", "log10_rate_constant_per_s": {"rev-vdW-DF2": [6.7, 7.7, 8.4], "r²SCAN+rVV10": [6.5, 7.5, 8.3], "optB88-vdW": [5.9, 7.0, 7.9], "RPBE": [5.6, 6.8, 7.7], "range": [1.1, 0.9, 0.7], "range_without_RPBE": [0.8, 0.7, 0.5]}}, "backward": {"rev-vdW-DF2_zero_point_change_to_the_top_eV": 0.02, "rev-vdW-DF2_prefactor_over_the_top_at_300_°C_per_s": "8.4e+12", "log10_rate_constant_per_s": {"rev-vdW-DF2": [3.3, 5.0, 6.2], "r²SCAN+rVV10": [2.5, 4.4, 5.7], "optB88-vdW": [3.1, 4.9, 6.1], "RPBE": [3.8, 5.4, 6.5], "range": [1.3, 1.0, 0.8], "range_without_RPBE": [0.8, 0.6, 0.5]}}}, "in_rev-vdW-DF2": {"apart": {"CH3NH*": "N to 2 Mo", "CH2NH*": "C to 2 Mo; N to 2 Mo", "H*": "H to 2 Mo"}, "along_the_path": {"before": {"eV_against_the_top_on_the_structures_mesh": -0.64, "parting_C1–H2_Å": 1.1, "bonded": "N to 2 Mo"}, "top": {"eV_against_the_top_on_the_structures_mesh": 0.0, "parting_C1–H2_Å": 1.56, "bonded": "C to 1 Mo; H to 1 Mo; N to 2 Mo"}, "after": {"eV_against_the_top_on_the_structures_mesh": -0.52, "parting_C1–H2_Å": 2.77, "bonded": "C to 1 Mo; H to 2 Mo; N to 2 Mo"}}, "at_the_top": {"bonds_to_the_slab_Å": {"C1–Mo(s)": [2.3], "H2–Mo(s)": [1.83], "N5–Mo(s)": [2.17, 2.2]}, "own_bonds_Å": {"C1–H3": 1.1, "C1–H4": 1.1, "C1–N5": 1.41, "N5–H6": 1.03}, "bader_charge_e": -0.67, "bader_charges_e": {"C1": 0.24, "H2": -0.18, "H3": 0.04, "H4": 0.04, "N5": -1.17, "H6": 0.36}, "work_function_eV": {"clean": 4.27, "with_it": 3.86}, "d_band_centre_of_the_bonded_atoms_when_clean_eV": -0.15, "largest_move_of_a_slab_atom_Å": 0.13, "wavenumbers_cm-1": "932i 100 185 297 379 412 499 677 902 1045 1093 1153 1291 1410 1612 2946 3037 3340", "structure_Å": "C1 0.00 0.00 2.01; H2 -1.36 -0.19 1.26; H3 -0.36 0.35 2.99; H4 0.17 -1.08 1.95; N5 0.99 0.80 1.41; H6 1.18 1.66 1.93; Mo(s) -0.73 1.09 0.13; Mo(s) 1.82 0.60 -0.62"}}, "run_times": ["a search for a fragment's poses with the learned potential PET-MAD (90 atoms): 175 s on 16 vCPUs (Intel Xeon).", "a search for a step's saddles with the learned potential PET-MAD (90 atoms): 759 s on 16 vCPUs (AMD EPYC).", "rev-vdW-DF2 search for a saddle and its ends in our DFT code, with the learned potential PET-MAD choosing the steps, 2 runs (90 atoms): 1,495 to 3,857 s each on 16 vCPUs (Intel Xeon).", "rev-vdW-DF2 relaxation of a slab in our DFT code (84 atoms): 71 s on 16 vCPUs (Intel Xeon).", "rev-vdW-DF2 single point on a slab in our DFT code, with a search for lower electronic states, 2 runs (84 atoms): 73 to 595 s each on 16 vCPUs (AMD EPYC, Intel Xeon).", "r²SCAN+rVV10 single point on a slab in our DFT code, with a search for lower electronic states, 2 runs (84 to 90 atoms): 220 to 246 s each on 16 vCPUs (AMD EPYC).", "optB88-vdW single point on a slab in our DFT code, with a search for lower electronic states, 2 runs (84 to 90 atoms): 70 to 132 s each on 16 vCPUs (AMD EPYC, Intel Xeon).", "RPBE single point on a slab in our DFT code, with a search for lower electronic states, 2 runs (84 to 90 atoms): 72 to 80 s each on 16 vCPUs (AMD EPYC).", "searches for saddles and their ends with a learned potential, and not DFT (90 atoms): 25 s on one shared H100.", "a run of our DFT code that needed more memory (90 atoms): 527 s on 16 vCPUs (AMD EPYC).", "rev-vdW-DF2 single point on a slab in our DFT code, with a search for lower electronic states (90 atoms): 1,037 s on 32 vCPUs (Intel Xeon).", "rev-vdW-DF2 force constants of an adsorbate by finite differences in our DFT code (90 atoms): 1,085 s on 16 vCPUs (AMD EPYC)."]}